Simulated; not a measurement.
{"formula": "C16H13NO3S2", "space_group": "P2_1", "property": "band gap", "method": {"name": "HSE06, without phonons or spin–orbit coupling, but for the values that name the coupling", "program": "dft", "known_error": ""}, "notes": ["HSE06's band edges were sought on its k-mesh, at points where the ground state's bands lie at or near their edges, and where its own levels pointed to a narrower gap. So a place that symmetry doesn't fix is usually taken from those bands, and is only rough.", "Coordinates of k are in the reciprocal axes of the conventional cell."], "values": {"band_gap_eV": 3.36, "gap_type": "direct", "valence_top_at": "near k = (0.08, 0.45, −0.14)", "conduction_bottom_at": "near k = (0.08, 0.45, −0.14)", "least_direct_gap_eV": 3.36, "band_gap_with_spin_orbit_eV": 3.36}, "structure": {"cell": {"a": 10.339, "b": 5.606, "c": 12.376, "beta": 105.2}, "sites": [["C", "2a", 0.011, 0.0069, 0.1634], ["C", "2a", 0.0216, 0.3265, 0.9152], ["C", "2a", 0.0878, 0.6684, 0.8248], ["C", "2a", 0.1531, 0.3026, 0.9815], ["C", "2a", 0.1789, 0.0393, 0.7296], ["C", "2a", 0.22, 0.6485, 0.8921], ["C", "2a", 0.2508, 0.4611, 0.9697], ["C", "2a", 0.3002, 0, 0.801], ["C", "2a", 0.3004, 0.7216, 0.3687], ["C", "2a", 0.3147, 0.672, 0.2621], ["C", "2a", 0.3249, 1, 0.5328], ["C", "2a", 0.3297, 0.8079, 0.8826], ["C", "2a", 0.344, 0.9397, 0.4196], ["C", "2a", 0.3734, 0.8385, 0.2061], ["C", "2a", 0.4015, 0.1063, 0.3626], ["C", "2a", 0.4168, 0.0565, 0.2567], ["H", "2a", 0.0554, 0.702, 0.076], ["H", "2a", 0.1122, 0.0222, 0.2169], ["H", "2a", 0.1141, 0.0216, 0.4757], ["H", "2a", 0.1792, 0.1575, 0.0411], ["H", "2a", 0.255, 0.5914, 0.4124], ["H", "2a", 0.28, 0.5026, 0.2227], ["H", "2a", 0.3282, 0.8381, 0.5831], ["H", "2a", 0.3545, 0.4409, 0.0173], ["H", "2a", 0.383, 0.117, 0.7985], ["H", "2a", 0.3866, 0.7997, 0.1237], ["H", "2a", 0.4029, 0.1228, 0.5774], ["H", "2a", 0.434, 0.2763, 0.4022], ["H", "2a", 0.4628, 0.1852, 0.213], ["O", "2a", 0.0217, 0.3186, 0.5873], ["O", "2a", 0.2623, 0.4371, 0.6618], ["O", "2a", 0.4449, 0.7783, 0.9414], ["N", "2a", 0.1946, 0.1216, 0.5172], ["S", "2a", 0.0343, 0.8828, 0.721], ["S", "2a", 0.1621, 0.2582, 0.6223]], "relaxed_in": "r²SCAN+rVV10", "starting_structure": "a measured one from the Crystallography Open Database"}, "ground_state": {"method": "r²SCAN+rVV10", "program": "dft", "energy_above_hull_meV_per_atom": 234, "band_gap_eV": 2.69, "magnetic_order": "none"}, "notes_on_the_results": {"notes": ["The valence bands are as high at a point near k = (0.43, 0.47, −0.48), to within 0.01 eV.", "Spin–orbit coupling doesn't change the gap in r²SCAN on this structure, and so is taken not to change HSE06's.", "The remaining notes are on the crystal's structure and ground state.", "Its volume ends 7% smaller than in the measured structure from which it began. The calculation leaves out thermal and zero-point expansion."]}, "run_times": {"this_property": ["HSE06 single point with band energies (70 atoms, 18 k-points, bands at 10 k-points): 1.8 min on 32 vCPUs (Intel Xeon).", "r²SCAN single point, 2 runs (70 atoms): 15 s (18 k-points) and 57 s (60 k-points) on 16 vCPUs (Intel Xeon).", "r²SCAN single point with band energies, 4 runs (70 atoms, 18 k-points): from 34 s (bands at 32 k-points) to 99 s (bands at 53 k-points) on 16 vCPUs, summing to 3.9 min.", "r²SCAN+SOC single point with band energies (70 atoms, 18 k-points, with a search for the band edges over many further k-points): 5.3 min on 16 vCPUs (Intel Xeon).", "Together these used 3.7 vCPU-hours.", "Of these, the runs added for a study of the band edges with spin–orbit coupling (methods run: r²SCAN, r²SCAN+SOC) used 2.8 vCPU-hours.", "A calculation may also rest on runs that weren't added for it."]}}